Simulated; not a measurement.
{"fragment": "CHCHCH", "formula": "C3H3", "face": "TiN(100)", "about": "Part of a network of reactions for the thermal atomic layer deposition of TiN on itself. The slab was cut from the crystal at rev-vdW-DF2's lattice (a = 4.230 Å), and is 6.4 Å thick, with its lowest 50% of atoms held and N and Ti outermost. In rev-vdW-DF2 it had the lowest surface energy of 6 endings with the film's own formula, of 6 low-index faces that aren't polar, each in its smallest cell. In rev-vdW-DF2's tests of this slab with Cl, CO and an adatom, a finer k-mesh than the energies' moved an energy of adsorption by up to 0.03 eV (1.4%), a wider cell (where the site was the same) by 0.010 eV (0.5%), and more held layers by 0.12 eV (6.2%), where the percentages are of those energies' mean size. Its low work function can bring the program's warning of density in the vacuum, but 7.5 Å more vacuum moved the energies of NH₃, NH₂ and Br by under 0.001 eV (0.1% of their binding). Vibrations are taken on a rigid slab, so by the reduced mass the stretch of a bond to one of its N, other than H's, can be a quarter or more too low.", "method": "Plane-wave PAW DFT. rev-vdW-DF2 made the structures and vibrations, from starts that learned potentials proposed, and r²SCAN+rVV10, optB88-vdW and RPBE are single points on those structures. optB88-vdW is close kin to rev-vdW-DF2, so their agreement shows little, and RPBE has no dispersion, so it binds large fragments too weakly. A star marks what is adsorbed. Each fragment is alone in its cell on a clean face, where a film that grows is crowded and rough. Energies are electronic, with no zero-point energy unless they say so. The slab is Ti48N48, with its lowest 48 atoms held, in a cell of 1.07 nm² by 22.5 Å, with a dipole correction. Its k-mesh is 2×2 shifted for structures and 3×3 for energies, which are extrapolated from a Gaussian smearing of 0.2 eV. Each energy had a search for lower electronic states. rev-vdW-DF2's also tested for a magnet, and the other methods have spin only where it found one. Free molecules and solids were relaxed in rev-vdW-DF2 too, in cells and meshes of their own, and each method has one cutoff for them and the slab. Atoms count as bonded within 1.22 times the sum of their covalent radii plus 0.1 Å, and hollows of different stacking aren't told apart. Wavenumbers are with the slab held still, so by the reduced mass the stretch of a bond to one of its atoms is too low, by up to about half where that atom is much the lighter.", "search": "The learned potential PET-MAD relaxed 112 starts, which were made by docking it at random sites. It then tried 64 changes to the lowest. Another learned potential relaxed 144 more starts. DFT relaxed 4 of the proposed structures.", "known_errors": ["Against 9 binding energies of H, O and small molecules on Ru, Rh and Ir, derived from measurements, the mean absolute error was 0.33 eV (29% of the mean size) in rev-vdW-DF2, 0.49 (43%) in r²SCAN+rVV10, 0.33 (29%) in optB88-vdW and 0.29 (25%) in RPBE. In rev-vdW-DF2, all of them were too strong. RPBE's error is mostly that of NH₃ and two alkanes, which it binds too weakly or not at all. In rev-vdW-DF2, 7 differences between them of over 0.2 eV (0.61 on average) were 25% off, and 100% had the right sign. So rev-vdW-DF2 missed our pass mark (0.2 eV and 25%, with differences under 50% off and 85% right in sign). Trends between faces are barely tested. No measured case had a halogen, a precursor or a large ligand, or was on Mo or a compound.", "A random 75 early fragments were searched again, about three times as hard and from another seed. In rev-vdW-DF2 that found a state over 0.1 eV lower (3% of a mean formation energy) in 6 of them, by at most 0.8 eV. The larger ones among them had had about 50 to 65 starts on PET-MAD, where later ones have 112."], "first_starts_that_became_something_else_on_PET-MAD": {"cyclo[CHCHCH]*": 5}, "formation_energy_eV": {"reaction": "3 CH4(g) → CHCHCH* + 4.5 H2(g)", "rev-vdW-DF2": 4.73, "r²SCAN+rVV10": 4.91, "optB88-vdW": 4.49, "RPBE": 5.47, "range": "0.98 eV, 20% of their mean size (0.42 eV without RPBE)", "signs": "agree"}, "in_rev-vdW-DF2": {"bonded": "C to 1 Ti (×2)", "bonds_to_the_slab_Å": {"C1–Ti(s)": [2.07], "C5–Ti(s)": [2.07]}, "own_bonds_Å": {"C1–H2": 1.1, "C1–C3": 1.4, "C3–H4": 1.1, "C3–C5": 1.4, "C5–H6": 1.1}, "bader_charge_e": -1.01, "bader_charges_e": {"C1": -0.45, "H2": -0.03, "C3": -0.04, "H4": -0.02, "C5": -0.45, "H6": -0.03}, "work_function_eV": {"clean": 3.17, "with_it": 3.85}, "d_band_centre_of_the_bonded_atoms_when_clean_eV": 0.79, "largest_move_of_a_slab_atom_Å": 0.28, "wavenumbers_cm-1": "87 159 165 369 373 427 582 592 740 947 1018 1061 1227 1288 1393 2897 2929 2946", "poses_and_their_eV_above_it_on_the_structures_mesh": [["C to 1 N and 2 Ti; C to 1 Ti", -0.03], ["C to 1 Ti (×2)", 0.0], ["C to 2 Ti (×2); C to 1 Ti", 0.27]], "structure_Å": "C1 0.00 0.00 2.18; H2 0.49 0.73 2.86; C3 -0.69 -1.03 2.84; H4 -0.69 -1.03 3.94; C5 -1.37 -2.06 2.18; H6 -1.86 -2.79 2.86; Ti(s) 0.14 0.21 0.13; Ti(s) -1.52 -2.27 0.13"}, "run_times": ["a search for a fragment's poses with the learned potential PET-MAD (102 atoms): 358 s on 16 vCPUs (Intel Xeon).", "relaxations with a learned potential, and not DFT (102 atoms): 19 s on one shared H100.", "rev-vdW-DF2 relaxation of a slab, 5 runs (96 to 102 atoms): 54 to 280 s each on 16 vCPUs (AMD EPYC, Intel Xeon).", "rev-vdW-DF2 single point on a slab, with a search for lower electronic states, 4 runs (96 to 102 atoms): 50 to 317 s each on 16 vCPUs (AMD EPYC, Intel Xeon).", "r²SCAN+rVV10 single point on a slab, with a search for lower electronic states, 2 runs (96 to 102 atoms): 131 to 154 s each on 16 vCPUs (AMD EPYC).", "optB88-vdW single point on a slab, with a search for lower electronic states, 2 runs (96 to 102 atoms): 63 to 105 s each on 16 vCPUs (AMD EPYC, Intel Xeon).", "RPBE single point on a slab, with a search for lower electronic states, 2 runs (96 to 102 atoms): 47 to 188 s each on 16 vCPUs (Intel Xeon).", "rev-vdW-DF2 force constants of an adsorbate by finite differences in the DFT code (102 atoms): 651 s on 16 vCPUs (Intel Xeon)."]}